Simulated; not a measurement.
{"material": "amorphous Si₃N₄ on GaSb", "family": "amorphous insulators on silicon, germanium and other cubic channels", "design": {"channel": "GaSb", "host": "Si", "guest": null, "share": 0.2, "nitrogen": 1}, "what": "one periodic stack of amorphous Si₃N₄ and GaSb(001), with two interfaces", "formula": "Ga48N124Sb40Si87", "method": "A stack is periodic, with two abrupt interfaces on GaSb(001), and has no native oxide, interlayer, hydrogen or fixed charge. Both of the channel's faces end in Ga. The insulator has just enough extra anions to take the electrons of the faces' cut bonds. The insulator was melted and quenched between the faces by the learned potential PET-MAD, with every mass set to 25 u, under restraints that keep the channel whole, its back bonds free of anions, the anions apart and the film unpolarised. Then r²SCAN relaxed it for up to about eight steps at one k-point, with the channel's inner planes held, and lined up the two sides by the potentials at their atoms. The insulator's edges are medians over 4 cells of the glass alone, which PET-MAD quenched and r²SCAN relaxed. They are from PBE0 with 1/ε∞ of exact exchange, in one snapshot of PET-MAD's zero-point and 300 K vibrations. The channel's edges are HSE06's at r²SCAN's lattice, with the valence edge raised as spin–orbit coupling raises r²SCAN's. The code is our DFT code, but for the channel's lattice and spin–orbit shift and the glass's ε∞, which are VASP's.", "check_against_measurements": {"summary": "This method failed its check, against internal photoemission from one group on 12 channels and photoemission from seven groups on silicon. Between channels, a change in the insulator's conduction edge over the channel's valence edge was 0.68 eV off (root mean square), where 0.5 was allowed and predicting no change gives 0.70. A change of insulator was 0.69 eV off for electrons, against 0.64, and 0.87 for holes, against 0.92. Without silica, both were about twice as far off as predicting no change. Against internal photoemission, the conduction edges of insulators other than silica lay 0.5 eV too low on silicon, on average, and 0.5 eV too high on germanium. Barriers for holes were 0.7 eV too high on average, and Al₂O₃'s and HfO₂'s on silicon 0.9 to 2.3 eV too high. Nine of the alloy channels weren't compared, SiGe among them. The channel's gap, which the barrier for electrons subtracts, is unchecked, as are the density, the permittivity and the bonds.", "properties": {}}, "caveats": ["The potential feels no long-range field, and it sets where the ions near the interface end up, and so the interface's dipole. Melting eight pairs again in r²SCAN moved their mean barriers by up to 0.7 eV, and the standard errors leave that out.", "A stack has a gap if r²SCAN gives it over 0.3 eV at its one k-point. The others are averaged in, and the mean is unsound if they are the majority.", "By our own rule, a cell is partly crystallised if its cations' strongest Bragg peak is over half a perfect crystal's. Glassy ones have 0.15 to 0.4 of it, and some lie between.", "The hybrid's gaps of these glasses can miss those of real films by about 2 eV either way. Silica's is 9.9 eV against a measured 8.9 (Afanas'ev and Stesmans, 2000)."], "this_stack": {"electron_barrier_ev": null, "hole_barrier_ev": null, "r2scan_gap_at_one_k_point_ev": 0.026}, "mean_of_all_stacks": {"electron_barrier_ev": null, "hole_barrier_ev": null, "percent_with_a_gap": 40.0}, "partly_crystallised": false, "strongest_bragg_peak_of_the_cations": 0.155, "mean_atom_of_the_channel_faces": {"bonds_to_insulator_anions": 1.562, "bonds_to_insulator_cations": 0.312, "bonds_along_the_face": 0.125, "share_with_under_four_bonds": 0.438}, "largest_force_left_ev_angstrom": 0.468, "quench_ps": 13.8, "structure_from_learned_potential": {"lattice_angstrom": [[12.272, 0.0, 0.0], [0.0, 12.272, 0.0], [0.0, 0.0, 34.308]], "sites_fractional": [["Ga", 0.9996, 0.0263, 0.4444], ["Ga", 0.2833, 0.2238, 0.4442], ["Ga", 0.019, 0.4726, 0.4487], ["Ga", 0.3185, 0.8461, 0.445], ["Ga", 0.4808, 0.964, 0.4381], ["Ga", 0.7546, 0.2954, 0.4711], ["Ga", 0.4549, 0.4516, 0.4428], ["Ga", 0.6875, 0.6956, 0.4375], ["Sb", 0.1334, 0.3542, 0.4007], ["Sb", 0.3874, 0.1119, 0.3934], ["Sb", 0.1254, 0.8805, 0.4072], ["Sb", 0.3672, 0.6321, 0.4074], ["Sb", 0.6258, 0.3632, 0.4081], ["Sb", 0.8614, 0.1475, 0.4063], ["Sb", 0.6308, 0.8669, 0.398], ["Sb", 0.8796, 0.6141, 0.4093], ["Ga", 0.993, 0.2471, 0.357], ["Ga", 0.2425, 0.9951, 0.3563], ["Ga", 0.9996, 0.7493, 0.361], ["Ga", 0.2501, 0.5038, 0.3603], ["Ga", 0.5074, 0.2524, 0.3566], ["Ga", 0.7599, 0.0084, 0.3585], ["Ga", 0.4917, 0.7404, 0.3579], ["Ga", 0.7503, 0.4953, 0.361], ["Sb", 0.125, 0.125, 0.313], ["Sb", 0.375, 0.375, 0.313], ["Sb", 0.125, 0.625, 0.313], ["Sb", 0.375, 0.875, 0.313], ["Sb", 0.625, 0.125, 0.313], ["Sb", 0.875, 0.375, 0.313], ["Sb", 0.625, 0.625, 0.313], ["Sb", 0.875, 0.875, 0.313], ["Ga", 0.0, 0.0, 0.2683], ["Ga", 0.25, 0.25, 0.2683], ["Ga", 0.0, 0.5, 0.2683], ["Ga", 0.25, 0.75, 0.2683], ["Ga", 0.5, 0.0, 0.2683], ["Ga", 0.75, 0.25, 0.2683], ["Ga", 0.5, 0.5, 0.2683], ["Ga", 0.75, 0.75, 0.2683], ["Sb", 0.125, 0.375, 0.2236], ["Sb", 0.375, 0.125, 0.2236], ["Sb", 0.125, 0.875, 0.2236], ["Sb", 0.375, 0.625, 0.2236], ["Sb", 0.625, 0.375, 0.2236], ["Sb", 0.875, 0.125, 0.2236], ["Sb", 0.625, 0.875, 0.2236], ["Sb", 0.875, 0.625, 0.2236], ["Ga", 0.0, 0.25, 0.1788], ["Ga", 0.25, 0.0, 0.1788], ["Ga", 0.0, 0.75, 0.1788], ["Ga", 0.25, 0.5, 0.1788], ["Ga", 0.5, 0.25, 0.1788], ["Ga", 0.75, 0.0, 0.1788], ["Ga", 0.5, 0.75, 0.1788], ["Ga", 0.75, 0.5, 0.1788], ["Sb", 0.125, 0.125, 0.1341], ["Sb", 0.375, 0.375, 0.1341], ["Sb", 0.125, 0.625, 0.1341], ["Sb", 0.375, 0.875, 0.1341], ["Sb", 0.625, 0.125, 0.1341], ["Sb", 0.875, 0.375, 0.1341], ["Sb", 0.625, 0.625, 0.1341], ["Sb", 0.875, 0.875, 0.1341], ["Ga", 0.9931, 0.0033, 0.0888], ["Ga", 0.2511, 0.2539, 0.0872], ["Ga", 0.0113, 0.4987, 0.0839], ["Ga", 0.2549, 0.7419, 0.0879], ["Ga", 0.5119, 0.9933, 0.0914], ["Ga", 0.7508, 0.2513, 0.0897], ["Ga", 0.4939, 0.5115, 0.0888], ["Ga", 0.7518, 0.7427, 0.0891], ["Sb", 0.1398, 0.365, 0.0321], ["Sb", 0.3931, 0.1303, 0.0502], ["Sb", 0.136, 0.8893, 0.048], ["Sb", 0.3623, 0.6093, 0.0393], ["Sb", 0.6507, 0.4025, 0.0486], ["Sb", 0.8726, 0.1328, 0.0431], ["Sb", 0.6434, 0.8788, 0.0458], ["Sb", 0.8807, 0.6203, 0.0394], ["Ga", 0.9985, 0.2345, 0.9889], ["Ga", 0.2791, 0.0019, 0.0037], ["Ga", 0.9843, 0.79, 0.0088], ["Ga", 0.2416, 0.4276, 0.9606], ["Ga", 0.5063, 0.2854, 0.0153], ["Ga", 0.7649, 0.0725, 0.9785], ["Ga", 0.4606, 0.7921, 0.0224], ["Ga", 0.8069, 0.4613, 0.9895], ["N", 0.5274, 0.6918, 0.6709], ["Si", 0.3245, 0.1178, 0.7266], ["Si", 0.6729, 0.148, 0.8005], ["Si", 0.2234, 0.6594, 0.6279], ["Si", 0.7713, 0.1713, 0.6729], ["Si", 0.3443, 0.0659, 0.926], ["Si", 0.3634, 0.1077, 0.6003], ["N", 0.7706, 0.4635, 0.7818], ["Si", 0.8833, 0.4714, 0.5219], ["Si", 0.547, 0.3089, 0.7664], ["Si", 0.7994, 0.1415, 0.91], ["N", 0.7698, 0.4399, 0.4941], ["Si", 0.9214, 0.1802, 0.8046], ["Si", 0.5722, 0.9586, 0.9314], ["Si", 0.5651, 0.2092, 0.9348], ["Si", 0.8117, 0.4433, 0.6727], ["Si", 0.7111, 0.5651, 0.5089], ["Si", 0.8711, 0.6859, 0.5724], ["Si", 0.277, 0.9792, 0.7769], ["N", 0.9353, 0.8908, 0.8925], ["N", 0.818, 0.4819, 0.8492], ["Si", 0.359, 0.0391, 0.5066], ["N", 0.9376, 0.725, 0.7451], ["Si", 0.5048, 0.5892, 0.512], ["N", 0.6692, 0.6764, 0.8929], ["Si", 0.9494, 0.4453, 0.596], ["Si", 0.1381, 0.3158, 0.8204], ["Si", 0.7496, 0.3661, 0.8161], ["N", 0.2627, 0.5701, 0.5898], ["N", 0.6168, 0.6126, 0.4736], ["Si", 0.4672, 0.8441, 0.7581], ["N", 0.9738, 0.6812, 0.6776], ["Si", 0.1279, 0.4224, 0.5317], ["N", 0.7803, 0.7031, 0.7966], ["Si", 0.9183, 0.9368, 0.6014], ["N", 0.2606, 0.1289, 0.486], ["N", 0.9305, 0.8969, 0.8143], ["Si", 0.0578, 0.6936, 0.7205], ["N", 0.2562, 0.2394, 0.7131], ["N", 0.7904, 0.4926, 0.9341], ["Si", 0.2733, 0.7521, 0.7602], ["N", 0.7481, 0.7328, 0.5915], ["N", 0.5548, 0.282, 0.6514], ["N", 0.3556, 0.0947, 0.777], ["N", 0.5148, 0.7368, 0.5935], ["Si", 0.8598, 0.6644, 0.7065], ["Si", 0.1681, 0.9086, 0.909], ["N", 0.6253, 0.8811, 0.6407], ["N", 0.1938, 0.3643, 0.8646], ["N", 0.615, 0.5932, 0.5445], ["N", 0.6055, 0.3884, 0.7295], ["N", 0.0289, 0.9962, 0.6243], ["Si", 0.7007, 0.9991, 0.6483], ["N", 0.516, 0.3155, 0.9637], ["N", 0.3387, 0.3622, 0.9225], ["N", 0.2615, 0.6392, 0.8693], ["Si", 0.768, 0.2878, 0.5537], ["N", 0.7631, 0.7068, 0.9617], ["N", 0.489, 0.079, 0.9337], ["N", 0.1144, 0.1627, 0.6513], ["N", 0.7876, 0.2339, 0.8085], ["Si", 0.0769, 0.8969, 0.824], ["Si", 0.8802, 0.3796, 0.9253], ["N", 0.0764, 0.7613, 0.8391], ["Si", 0.1328, 0.9296, 0.7325], ["Si", 0.869, 0.8084, 0.7789], ["N", 0.9019, 0.8771, 0.9759], ["N", 0.7253, 0.125, 0.6256], ["Si", 0.6281, 0.3662, 0.6802], ["Si", 0.642, 0.6812, 0.7825], ["N", 0.9053, 0.0246, 0.562], ["Si", 0.2074, 0.6629, 0.9168], ["N", 0.5721, 0.8256, 0.5322], ["Si", 0.7078, 0.4891, 0.74], ["Si", 0.8361, 0.0637, 0.5193], ["Si", 0.8898, 0.9788, 0.855], ["N", 0.3471, 0.1158, 0.5503], ["Si", 0.6294, 0.7186, 0.567], ["Si", 0.2358, 0.8605, 0.5335], ["N", 0.9702, 0.0496, 0.4957], ["Si", 0.3041, 0.2876, 0.8821], ["N", 0.512, 0.8306, 0.9372], ["Si", 0.7812, 0.6323, 0.9215], ["Si", 0.344, 0.2104, 0.8052], ["N", 0.1604, 0.7886, 0.7291], ["N", 0.4493, 0.469, 0.4993], ["N", 0.5569, 0.3025, 0.8963], ["N", 0.1802, 0.7878, 0.6156], ["Si", 0.9393, 0.5302, 0.8688], ["N", 0.1231, 0.5685, 0.6413], ["N", 0.3425, 0.8651, 0.5681], ["Si", 0.9876, 0.5855, 0.6438], ["N", 0.3445, 0.8602, 0.7848], ["N", 0.224, 0.6395, 0.788], ["N", 0.0221, 0.9746, 0.7086], ["N", 0.8, 0.9034, 0.7467], ["Si", 0.2201, 0.2539, 0.664], ["Si", 0.9519, 0.957, 0.9384], ["Si", 0.199, 0.5209, 0.7606], ["N", 0.4451, 0.1256, 0.7], ["N", 0.1873, 0.3884, 0.78], ["N", 0.6764, 0.0742, 0.6922], ["N", 0.5947, 0.9202, 0.8814], ["N", 0.4944, 0.0169, 0.4917], ["N", 0.5912, 0.1407, 0.8425], ["Si", 0.5644, 0.0829, 0.7227], ["Si", 0.1194, 0.4632, 0.8878], ["Si", 0.1621, 0.6494, 0.8347], ["N", 0.6513, 0.2785, 0.5741], ["N", 0.2557, 0.1086, 0.9625], ["N", 0.1174, 0.5655, 0.7224], ["N", 0.0721, 0.5465, 0.8488], ["N", 0.9877, 0.4295, 0.8991], ["N", 0.9286, 0.4515, 0.6456], ["N", 0.7623, 0.3112, 0.6764], ["N", 0.8637, 0.3886, 0.5632], ["Si", 0.2905, 0.3467, 0.745], ["N", 0.2991, 0.1408, 0.8872], ["N", 0.3997, 0.2776, 0.8439], ["Si", 0.7447, 0.8007, 0.6377], ["N", 0.8624, 0.2612, 0.8956], ["N", 0.2954, 0.6286, 0.6688], ["N", 0.225, 0.5159, 0.5133], ["Si", 0.3176, 0.4136, 0.5], ["N", 0.9457, 0.5893, 0.595], ["N", 0.8297, 0.5244, 0.7125], ["Si", 0.8983, 0.0248, 0.7308], ["Si", 0.137, 0.0778, 0.6106], ["N", 0.4816, 0.5212, 0.895], ["N", 0.6934, 0.1667, 0.9408], ["Si", 0.4522, 0.1901, 0.6561], ["Si", 0.5716, 0.7851, 0.8938], ["N", 0.3603, 0.8726, 0.9927], ["Si", 0.6397, 0.6266, 0.6871], ["Si", 0.5752, 0.6036, 0.8661], ["N", 0.6704, 0.4954, 0.6653], ["Si", 0.6125, 0.2015, 0.6114], ["N", 0.8387, 0.6094, 0.5282], ["N", 0.957, 0.0996, 0.8448], ["Si", 0.0139, 0.0658, 0.6692], ["N", 0.8037, 0.2085, 0.5144], ["N", 0.6035, 0.3407, 0.813], ["N", 0.2965, 0.9119, 0.4945], ["N", 0.8999, 0.3441, 0.9729], ["Si", 0.6518, 0.0169, 0.853], ["N", 0.8189, 0.9179, 0.6354], ["N", 0.6237, 0.5864, 0.8196], ["N", 0.3353, 0.6967, 0.9338], ["N", 0.6899, 0.9453, 0.9588], ["N", 0.2961, 0.4732, 0.726], ["Si", 0.6033, 0.9505, 0.5135], ["Si", 0.4756, 0.3939, 0.9213], ["Si", 0.0352, 0.0322, 0.5405], ["Si", 0.2156, 0.5177, 0.6874], ["N", 0.0023, 0.2875, 0.8264], ["N", 0.2637, 0.0134, 0.6158], ["N", 0.9061, 0.6551, 0.8907], ["N", 0.3067, 0.926, 0.9178], ["N", 0.2056, 0.1905, 0.8198], ["Si", 0.2302, 0.1819, 0.5326], ["N", 0.4821, 0.7117, 0.8654], ["N", 0.2117, 0.3952, 0.6545], ["Si", 0.1789, 0.1097, 0.8632], ["N", 0.3278, 0.3652, 0.4532], ["N", 0.1696, 0.5316, 0.9286], ["Si", 0.5164, 0.797, 0.6379], ["Si", 0.2665, 0.6212, 0.5424], ["N", 0.6893, 0.0053, 0.8041], ["N", 0.2274, 0.3212, 0.5259], ["N", 0.8865, 0.1027, 0.6848], ["Si", 0.3748, 0.8283, 0.9459], ["Si", 0.4461, 0.785, 0.5539], ["N", 0.1169, 0.9196, 0.5495], ["N", 0.01, 0.4444, 0.5027], ["N", 0.3932, 0.7408, 0.7325], ["N", 0.8867, 0.077, 0.9413], ["Si", 0.1188, 0.1227, 0.9466], ["Si", 0.7686, 0.8359, 0.9695], ["Si", 0.6665, 0.9182, 0.7664], ["N", 0.5988, 0.1769, 0.7588], ["Si", 0.7673, 0.5703, 0.8154], ["N", 0.0841, 0.4176, 0.58], ["Si", 0.5376, 0.2669, 0.85], ["N", 0.9538, 0.8012, 0.5809], ["N", 0.1168, 0.7719, 0.9152], ["N", 0.7529, 0.7097, 0.676], ["Si", 0.9806, 0.2186, 0.8722], ["N", 0.924, 0.1171, 0.7631], ["Si", 0.2926, 0.8773, 0.6164], ["N", 0.6398, 0.612, 0.7378], ["N", 0.1407, 0.9467, 0.7835], ["N", 0.5867, 0.804, 0.7808], ["N", 0.498, 0.1124, 0.6147], ["N", 0.0936, 0.176, 0.8983], ["Si", 0.1801, 0.4664, 0.6127], ["Si", 0.3886, 0.6375, 0.8904], ["N", 0.1492, 0.9681, 0.8612], ["Si", 0.394, 0.714, 0.6844], ["N", 0.4038, 0.2995, 0.7683], ["N", 0.089, 0.9827, 0.9418], ["Si", 0.9972, 0.7629, 0.8846], ["N", 0.7745, 0.0441, 0.8739], ["N", 0.1772, 0.7307, 0.5386], ["N", 0.384, 0.8269, 0.6499], ["N", 0.7278, 0.9891, 0.5069], ["N", 0.3278, 0.2132, 0.6337], ["Si", 0.0925, 0.798, 0.5741], ["N", 0.1207, 0.1329, 0.5611], ["N", 0.2534, 0.998, 0.7248], ["N", 0.5471, 0.9525, 0.7391], ["N", 0.3978, 0.6733, 0.5269]]}, "structure_after_r2scan": {"lattice_angstrom": [[12.272, 0.0, 0.0], [0.0, 12.272, 0.0], [0.0, 0.0, 34.308]], "sites_fractional": [["Ga", 0.9911, 0.0296, 0.4447], ["Ga", 0.2668, 0.2268, 0.4433], ["Ga", 0.0069, 0.4774, 0.4487], ["Ga", 0.3109, 0.8496, 0.4445], ["Ga", 0.4699, 0.9695, 0.4372], ["Ga", 0.7424, 0.2848, 0.4667], ["Ga", 0.4436, 0.4507, 0.4444], ["Ga", 0.6805, 0.6942, 0.44], ["Sb", 0.1258, 0.3591, 0.4013], ["Sb", 0.3793, 0.1179, 0.3934], ["Sb", 0.1178, 0.8831, 0.4075], ["Sb", 0.363, 0.6329, 0.4078], ["Sb", 0.6161, 0.3689, 0.4082], ["Sb", 0.8558, 0.1475, 0.4041], ["Sb", 0.6249, 0.8678, 0.4007], ["Sb", 0.8707, 0.6163, 0.4096], ["Ga", 0.9928, 0.247, 0.3566], ["Ga", 0.2403, 0.9933, 0.3564], ["Ga", 0.9982, 0.7499, 0.361], ["Ga", 0.25, 0.5031, 0.3604], ["Ga", 0.5055, 0.2518, 0.3565], ["Ga", 0.7537, 0.0029, 0.3587], ["Ga", 0.4913, 0.7406, 0.3584], ["Ga", 0.7474, 0.4948, 0.3605], ["Sb", 0.125, 0.125, 0.313], ["Sb", 0.375, 0.375, 0.313], ["Sb", 0.125, 0.625, 0.313], ["Sb", 0.375, 0.875, 0.313], ["Sb", 0.625, 0.125, 0.313], ["Sb", 0.875, 0.375, 0.313], ["Sb", 0.625, 0.625, 0.313], ["Sb", 0.875, 0.875, 0.313], ["Ga", 0.0, 0.0, 0.2683], ["Ga", 0.25, 0.25, 0.2683], ["Ga", 0.0, 0.5, 0.2683], ["Ga", 0.25, 0.75, 0.2683], ["Ga", 0.5, 0.0, 0.2683], ["Ga", 0.75, 0.25, 0.2683], ["Ga", 0.5, 0.5, 0.2683], ["Ga", 0.75, 0.75, 0.2683], ["Sb", 0.125, 0.375, 0.2236], ["Sb", 0.375, 0.125, 0.2236], ["Sb", 0.125, 0.875, 0.2236], ["Sb", 0.375, 0.625, 0.2236], ["Sb", 0.625, 0.375, 0.2236], ["Sb", 0.875, 0.125, 0.2236], ["Sb", 0.625, 0.875, 0.2236], ["Sb", 0.875, 0.625, 0.2236], ["Ga", 0.0, 0.25, 0.1788], ["Ga", 0.25, 0.0, 0.1788], ["Ga", 0.0, 0.75, 0.1788], ["Ga", 0.25, 0.5, 0.1788], ["Ga", 0.5, 0.25, 0.1788], ["Ga", 0.75, 0.0, 0.1788], ["Ga", 0.5, 0.75, 0.1788], ["Ga", 0.75, 0.5, 0.1788], ["Sb", 0.125, 0.125, 0.1341], ["Sb", 0.375, 0.375, 0.1341], ["Sb", 0.125, 0.625, 0.1341], ["Sb", 0.375, 0.875, 0.1341], ["Sb", 0.625, 0.125, 0.1341], ["Sb", 0.875, 0.375, 0.1341], ["Sb", 0.625, 0.625, 0.1341], ["Sb", 0.875, 0.875, 0.1341], ["Ga", 0.9892, 0.0046, 0.0886], ["Ga", 0.2558, 0.2521, 0.087], ["Ga", 0.9996, 0.5093, 0.0857], ["Ga", 0.2452, 0.7491, 0.0886], ["Ga", 0.5095, 0.9937, 0.0909], ["Ga", 0.7474, 0.2541, 0.0896], ["Ga", 0.4966, 0.5052, 0.0901], ["Ga", 0.754, 0.7395, 0.0888], ["Sb", 0.1786, 0.4121, 0.0341], ["Sb", 0.3904, 0.1259, 0.0478], ["Sb", 0.126, 0.8906, 0.0458], ["Sb", 0.3464, 0.5952, 0.0439], ["Sb", 0.6453, 0.4008, 0.0468], ["Sb", 0.8592, 0.1275, 0.0429], ["Sb", 0.6247, 0.8613, 0.0456], ["Sb", 0.8742, 0.6204, 0.0366], ["Ga", 0.9542, 0.2095, 0.9778], ["Ga", 0.2657, 0.0057, 0.0026], ["Ga", 0.972, 0.794, 0.0065], ["Ga", 0.2263, 0.4313, 0.955], ["Ga", 0.4945, 0.2898, 0.0141], ["Ga", 0.7408, 0.0754, 0.9796], ["Ga", 0.4416, 0.7883, 0.0173], ["Ga", 0.7921, 0.4615, 0.9884], ["N", 0.5079, 0.7014, 0.6699], ["Si", 0.3051, 0.1247, 0.724], ["Si", 0.6533, 0.1524, 0.7988], ["Si", 0.2052, 0.6665, 0.6264], ["Si", 0.7511, 0.1795, 0.6708], ["Si", 0.3271, 0.0703, 0.9246], ["Si", 0.3448, 0.1131, 0.599], ["N", 0.7487, 0.4701, 0.7798], ["Si", 0.8661, 0.4734, 0.5227], ["Si", 0.5274, 0.3151, 0.7643], ["Si", 0.7803, 0.1473, 0.9101], ["N", 0.7403, 0.4261, 0.5033], ["Si", 0.9002, 0.1857, 0.8033], ["Si", 0.5539, 0.9628, 0.9307], ["Si", 0.5464, 0.2141, 0.9337], ["Si", 0.7941, 0.4506, 0.6717], ["Si", 0.6896, 0.5621, 0.5119], ["Si", 0.8528, 0.6912, 0.5712], ["Si", 0.2573, 0.9858, 0.7743], ["N", 0.9159, 0.8975, 0.8923], ["N", 0.7976, 0.488, 0.8474], ["Si", 0.3434, 0.0441, 0.5053], ["N", 0.9185, 0.7323, 0.7437], ["Si", 0.4864, 0.5936, 0.5121], ["N", 0.6489, 0.6806, 0.8932], ["Si", 0.9324, 0.4503, 0.5955], ["Si", 0.1198, 0.3221, 0.8184], ["Si", 0.7286, 0.3722, 0.8134], ["N", 0.2434, 0.5778, 0.5883], ["N", 0.6029, 0.6115, 0.475], ["Si", 0.4472, 0.8513, 0.7566], ["N", 0.9552, 0.688, 0.6762], ["Si", 0.1101, 0.426, 0.531], ["N", 0.76, 0.7096, 0.7955], ["Si", 0.8996, 0.9437, 0.5998], ["N", 0.2428, 0.1331, 0.4851], ["N", 0.9101, 0.9009, 0.8136], ["Si", 0.0382, 0.7, 0.7189], ["N", 0.2372, 0.2465, 0.7117], ["N", 0.7746, 0.4975, 0.9341], ["Si", 0.2536, 0.7589, 0.7584], ["N", 0.7294, 0.7373, 0.5909], ["N", 0.537, 0.2895, 0.6492], ["N", 0.3351, 0.1016, 0.7749], ["N", 0.4948, 0.7444, 0.5925], ["Si", 0.8409, 0.671, 0.7046], ["Si", 0.1496, 0.9131, 0.907], ["N", 0.6058, 0.8886, 0.6398], ["N", 0.1748, 0.3697, 0.8632], ["N", 0.5935, 0.5973, 0.5462], ["N", 0.5856, 0.3943, 0.728], ["N", 0.0089, 0.0035, 0.6237], ["Si", 0.6801, 0.0072, 0.6457], ["N", 0.4978, 0.3226, 0.9627], ["N", 0.3225, 0.3634, 0.9202], ["N", 0.2409, 0.6437, 0.8681], ["Si", 0.74, 0.3129, 0.5456], ["N", 0.7493, 0.7103, 0.9615], ["N", 0.4715, 0.0831, 0.9339], ["N", 0.0956, 0.1688, 0.651], ["N", 0.7685, 0.2396, 0.8069], ["Si", 0.0584, 0.9028, 0.8221], ["Si", 0.8634, 0.385, 0.9236], ["N", 0.0579, 0.7683, 0.8386], ["Si", 0.1124, 0.9353, 0.7306], ["Si", 0.8485, 0.813, 0.7771], ["N", 0.8853, 0.8845, 0.976], ["N", 0.7057, 0.1341, 0.624], ["Si", 0.6085, 0.3736, 0.6783], ["Si", 0.621, 0.6882, 0.7807], ["N", 0.8884, 0.0322, 0.561], ["Si", 0.187, 0.667, 0.915], ["N", 0.5556, 0.8311, 0.5317], ["Si", 0.6871, 0.4965, 0.7375], ["Si", 0.8196, 0.0709, 0.5183], ["Si", 0.8701, 0.9834, 0.8538], ["N", 0.3287, 0.1195, 0.5492], ["Si", 0.6099, 0.725, 0.5664], ["Si", 0.2176, 0.867, 0.5319], ["N", 0.9544, 0.0573, 0.495], ["Si", 0.2853, 0.291, 0.8791], ["N", 0.4932, 0.8347, 0.9371], ["Si", 0.7636, 0.6369, 0.9203], ["Si", 0.3262, 0.2165, 0.8027], ["N", 0.14, 0.7952, 0.7282], ["N", 0.4324, 0.4719, 0.5008], ["N", 0.5395, 0.306, 0.895], ["N", 0.1598, 0.7943, 0.6144], ["Si", 0.9188, 0.5369, 0.8667], ["N", 0.1058, 0.5744, 0.6408], ["N", 0.3234, 0.8705, 0.5671], ["Si", 0.9702, 0.5922, 0.6424], ["N", 0.3244, 0.8677, 0.7835], ["N", 0.2054, 0.6459, 0.7867], ["N", 0.0003, 0.9811, 0.7076], ["N", 0.7801, 0.9106, 0.7456], ["Si", 0.2011, 0.2613, 0.6624], ["Si", 0.9355, 0.9634, 0.9377], ["Si", 0.1805, 0.5274, 0.7587], ["N", 0.4265, 0.1339, 0.6982], ["N", 0.1696, 0.3953, 0.7788], ["N", 0.6575, 0.0809, 0.6906], ["N", 0.578, 0.9251, 0.8813], ["N", 0.4795, 0.0216, 0.4912], ["N", 0.5753, 0.146, 0.842], ["Si", 0.5449, 0.0897, 0.7206], ["Si", 0.0992, 0.4691, 0.8849], ["Si", 0.1425, 0.6555, 0.8325], ["N", 0.6306, 0.2883, 0.5705], ["N", 0.2414, 0.1128, 0.9622], ["N", 0.0985, 0.5727, 0.7214], ["N", 0.0519, 0.5536, 0.8471], ["N", 0.9681, 0.4365, 0.8971], ["N", 0.9113, 0.4588, 0.6451], ["N", 0.743, 0.319, 0.6758], ["N", 0.849, 0.3914, 0.5637], ["Si", 0.2719, 0.3536, 0.7428], ["N", 0.2795, 0.1447, 0.8866], ["N", 0.3826, 0.2788, 0.8425], ["Si", 0.7258, 0.8082, 0.6363], ["N", 0.8456, 0.2647, 0.8953], ["N", 0.2756, 0.6369, 0.6678], ["N", 0.2063, 0.5203, 0.5122], ["Si", 0.3001, 0.4181, 0.4998], ["N", 0.9284, 0.5957, 0.594], ["N", 0.8118, 0.532, 0.7118], ["Si", 0.8747, 0.0258, 0.7285], ["Si", 0.1182, 0.0845, 0.6097], ["N", 0.4629, 0.5264, 0.894], ["N", 0.6753, 0.1734, 0.9418], ["Si", 0.4345, 0.1978, 0.6537], ["Si", 0.553, 0.7899, 0.8929], ["N", 0.3382, 0.8694, 0.9917], ["Si", 0.6198, 0.6359, 0.6857], ["Si", 0.5565, 0.609, 0.8647], ["N", 0.6524, 0.5036, 0.6656], ["Si", 0.5947, 0.2117, 0.6079], ["N", 0.818, 0.6096, 0.5279], ["N", 0.9353, 0.1048, 0.8435], ["Si", 0.9944, 0.0736, 0.668], ["N", 0.7831, 0.2122, 0.5125], ["N", 0.5843, 0.3457, 0.8114], ["N", 0.2822, 0.9172, 0.4936], ["N", 0.8847, 0.3453, 0.9712], ["Si", 0.6347, 0.0223, 0.8523], ["N", 0.7988, 0.9263, 0.6336], ["N", 0.6036, 0.5944, 0.8186], ["N", 0.3154, 0.6989, 0.9327], ["N", 0.6711, 0.9485, 0.9592], ["N", 0.277, 0.4804, 0.7244], ["Si", 0.5889, 0.9536, 0.5113], ["Si", 0.4587, 0.3985, 0.9191], ["Si", 0.0183, 0.0397, 0.5396], ["Si", 0.1954, 0.5253, 0.6854], ["N", 0.9843, 0.2909, 0.8247], ["N", 0.2443, 0.0198, 0.6151], ["N", 0.8868, 0.6609, 0.8898], ["N", 0.2879, 0.9307, 0.9172], ["N", 0.1889, 0.1976, 0.8193], ["Si", 0.2128, 0.1863, 0.5314], ["N", 0.4629, 0.7174, 0.8652], ["N", 0.1931, 0.4017, 0.6535], ["Si", 0.1614, 0.1145, 0.8611], ["N", 0.3165, 0.3664, 0.4538], ["N", 0.1481, 0.5356, 0.9271], ["Si", 0.4959, 0.8056, 0.6364], ["Si", 0.248, 0.6274, 0.5407], ["N", 0.6711, 0.0095, 0.8036], ["N", 0.2111, 0.3261, 0.526], ["N", 0.8671, 0.1119, 0.6849], ["Si", 0.3548, 0.8307, 0.9439], ["Si", 0.4273, 0.7917, 0.5524], ["N", 0.0983, 0.9257, 0.5481], ["N", 0.9914, 0.4475, 0.5021], ["N", 0.3737, 0.7482, 0.7311], ["N", 0.8691, 0.0866, 0.9438], ["Si", 0.1064, 0.1271, 0.9444], ["Si", 0.7543, 0.8402, 0.9672], ["Si", 0.6461, 0.9245, 0.765], ["N", 0.5779, 0.1818, 0.7579], ["Si", 0.7462, 0.5761, 0.8133], ["N", 0.0673, 0.4241, 0.5793], ["Si", 0.5203, 0.2713, 0.8482], ["N", 0.9344, 0.8071, 0.5798], ["N", 0.0972, 0.777, 0.9147], ["N", 0.7334, 0.7188, 0.6754], ["Si", 0.9626, 0.2234, 0.8704], ["N", 0.9011, 0.1151, 0.7631], ["Si", 0.2723, 0.8837, 0.6149], ["N", 0.6184, 0.6193, 0.7365], ["N", 0.1206, 0.9539, 0.7819], ["N", 0.5659, 0.8112, 0.78], ["N", 0.4799, 0.1202, 0.613], ["N", 0.0755, 0.1802, 0.8965], ["Si", 0.1631, 0.4731, 0.6113], ["Si", 0.3688, 0.6412, 0.8887], ["N", 0.1299, 0.9734, 0.8599], ["Si", 0.3742, 0.7221, 0.6829], ["N", 0.3846, 0.3078, 0.7673], ["N", 0.0724, 0.9875, 0.9407], ["Si", 0.9779, 0.769, 0.8833], ["N", 0.7564, 0.0472, 0.8752], ["N", 0.159, 0.7371, 0.5373], ["N", 0.3638, 0.8353, 0.649], ["N", 0.7142, 0.9911, 0.5063], ["N", 0.3083, 0.2185, 0.6326], ["Si", 0.0733, 0.8039, 0.5722], ["N", 0.1034, 0.1395, 0.5606], ["N", 0.2319, 0.0055, 0.723], ["N", 0.5271, 0.9605, 0.7384], ["N", 0.3794, 0.6792, 0.5258]]}, "definitions": "The barrier for holes is the channel's valence edge less the insulator's, and that for electrons is the insulator's conduction edge less the channel's. By our own rule, the glass's valence edge passes over one filled level for every 20 anions, which in oxides usually puts it 0.2 to 0.7 eV under the highest, and with nitrogen can put it further. Its conduction edge passes over up to as many empty levels that are spread over fewer than ten atoms.", "notes_on_the_results": {"why_null": "Most of this design's stacks have no gap, so charge can cross their interfaces and pin the line-up. The mean barriers are left null, as are those of each stack with no gap."}, "run_times": ["r²SCAN and HSE06 on the channel's crystal in our DFT code (8 atoms): 64 s on 16 vCPUs (AMD EPYC).", "melt, quench and vibrations of the glass with PET-MAD, 6 runs (133 atoms): 1,193 to 2,616 s each on 4 vCPUs (AMD EPYC, Intel Xeon).", "r²SCAN relaxation of the glass in our DFT code, 4 runs (133 atoms): 79 to 290 s each on 16 vCPUs (AMD EPYC, Intel Xeon).", "levels of the glass in our DFT code, once with HSE06 and twice with dielectric-dependent PBE0, 4 runs (133 atoms): 159 to 554 s each on 16 vCPUs (AMD EPYC).", "r²SCAN relaxation of the glass in our DFT code, with no result, 2 runs: 426 to 489 s each on 16 vCPUs (AMD EPYC, Intel Xeon).", "melt and quench of the insulator on the channel with PET-MAD, 10 runs (299 atoms): 1,429 to 2,260 s each on 16 vCPUs (AMD EPYC).", "r²SCAN relaxation of the stack in our DFT code, 10 runs (299 atoms): 263 to 750 s each on 16 vCPUs (AMD EPYC, Intel Xeon)."]}